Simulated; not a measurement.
{"title": "HBr splitting its H–Br bond, from starts over Hf and O, on hydroxylated monoclinic HfO₂(001), with 7.6 bridging OH per nm²", "sort": "an etchant's dissociation", "process": "chemical etching, by neutral molecules or atoms in a vacuum, with no ions, light or solvent", "equation": "the surface + HBr(g) → Br (on 1 Hf) + H (on 1 O)", "notation": "A star marks an atom that is bound to the rest of the solid, a dot a dangling bond, and (g) one molecule or atom in the gas.", "surface": "hydroxylated monoclinic HfO₂(001), with 7.6 bridging OH per nm².", "molecules": ["HBr, hydrogen bromide"], "series": [{"series": "A molecule parts over two of the surface's atoms (the proton's relay: none; the surface: hydroxylated monoclinic HfO₂(001), with 7.6 bridging OH per nm²; the atoms to which its halves are drawn: Hf and O)", "what_changes": "the etchant", "here": "HBr"}, {"series": "A molecule parts over two of the surface's atoms (the etchant: HBr; the proton's relay: none; the atoms to which its halves are drawn: a cation and O)", "what_changes": "the surface and its site", "here": "hydroxylated monoclinic HfO₂(001), with 7.6 bridging OH per nm²; Hf and O"}], "method": {"slab": "The slab was cut from the bulk crystal, with 4 trilayers, of which the lowest is held. Water was split on it, at places that were sought with the learned potential PET-MAD and ranked in r²SCAN+rVV10. Its back has the same ending, which is held too. For this record DFT relaxed all but the 36 held atoms of the slab's 120 (Hf₃₂H₁₆O₇₂), in a periodic cell of 10.18 by 10.37 Å at 90° (1.06 nm²) that is 27.5 Å high.", "dft": "Plane-wave PAW DFT, with a cutoff of 540 eV (around which the plane waves fade out), the Γ point alone, Gaussian smearing of 0.01 eV and a dipole correction. Each gas is one molecule in a box, at the same cutoff. Structures were converged on r²SCAN+rVV10's own forces, to 0.03 eV/Å unless a doubt says otherwise, by our optimiser, in which a learned potential only chooses the next point. Each energy is then a single point with a search for lower electronic states, magnetic ones included. The values in HSE06-D3(BJ), rev-vdW-DF2, RPBE and ωB97M-V are such single points on r²SCAN+rVV10's structures, and not those methods' own minima or saddles. RPBE has no dispersion term, so can put a state that dispersion binds, as it does a large adsorbed molecule, far too high.", "search": "Paths were searched with the potential PET-MAD (PET-MAD-S 1.6, learned from r²SCAN without spin), with D3(BJ) added. From 4 choices of reacting atoms it relaxed 128 poses with the bonds half made, tried to climb from 7 of them to saddles, and drove the bonds from 16 other starts, and found 16 paths, repeats included. The choices were of these sorts: over two bonded atoms; over two atoms that aren't bonded. One of the lowest paths was then tried in DFT. A lower path, or another reaction altogether, may exist. Any barrier between the gas and the path's start wasn't searched for in DFT. Beside those counts, a second search from 26 new starts, with another learned potential, offered DFT no further path.", "zero_point_terms": "They are harmonic, from the vibrations of 12 atoms at and around the reacting bonds, with all the others held.", "warnings": "The optimiser's points go through the program's interface for dynamics, which can warn of a trajectory's energy whenever the search jumps to an unrelated structure. A real change of electronic state at a given structure shows against its single point, and is then listed as a doubt."}, "known_errors": ["This sort of step hasn't been checked against measurements. Where 17 saddles from the same search were set against experiments, mostly for small molecules on silicon and metals, r²SCAN+rVV10's energy from the gas was off by 0.38 eV on average (70% of their mean size), and too low in 16.", "In a random 44 steps with a whole barrier, a harder search from another seed moved that by a mean 0.04 eV (3%), and lowered no highest saddle by over 0.05 eV, but in two it found only a barrier 0.3 or 0.5 eV (5 or 48%) higher. Of eight with a partial or stray path, it lowered one by 1.05 eV (75% of those barriers' mean). Of 11 with no barrier, it gave a saddle in one. ", "Energies are electronic ones, extrapolated to no smearing, with no zero-point, thermal or entropy terms and no spin–orbit coupling. They hold for this slab and coverage, and the slab's size wasn't varied for this case."], "reacting_bonds": {"mechanism_searched": "The molecule's Br is drawn towards Hf, but may end elsewhere. Its H is drawn towards O, but may end elsewhere.", "site_and_mechanism": "over two bonded atoms", "bonds_to_break": ["Br121–H122"], "pairs_that_the_search_drew_together": ["Hf97–Br121", "O108–H122"]}, "outcome": "No barrier was found along this path. DFT followed it downhill to the reacted state. It starts 0.28 eV below the reactants apart, with the gas's nearest atom 2.7 Å from one of the surface's.", "values": [{"quantity": "barrier from the path's start to its end", "definition": "No saddle was found, in r²SCAN+rVV10. The other methods didn't test that.", "eV": {"r²SCAN+rVV10": 0.0}}, {"quantity": "reaction energy", "definition": "The energy of the path's end less that of the reactants apart. It's negative where the step releases energy. The product is the minimum in which this path ends, and may not be the lowest.", "eV": {"r²SCAN+rVV10": -1.66, "HSE06-D3(BJ)": -1.76, "rev-vdW-DF2": -1.39, "RPBE": -0.74, "ωB97M-V": -1.7}, "agreement": "The slab's 4 methods with dispersion agree on the sign, and span 0.37 eV, or 22% of r²SCAN+rVV10's value. RPBE, without dispersion, has the same sign as r²SCAN+rVV10.", "zero_point_term_to_add_eV": {"r²SCAN+rVV10": 0.15}}], "notes": ["A separate search over sites and conformers found no product of this equation alone that lies more than 0.05 eV below this path's."], "states": {"about": "All of these are r²SCAN+rVV10's, unless a key names another method. An atom's number is its place in the cell, and a bonded neighbour is any atom within about 1.3 times the sum of the covalent radii, which at a saddle can be a mere contact. Energies count from the surface before the step, with any arriving gas far away. Stiff vibrations are the harmonic ones above 1300 cm⁻¹, of the atoms around the reacting bonds alone. A slab's gap and edges are those of the whole thin slab at its k-points, surface states and underside included, so they aren't the material's own. Where a molecule has no bound empty level, its LUMO is a state of its box. The dipole is the whole cell's, and is positive where its positive end is on top.", "in_order": [{"state": "the surface before the step", "is": "a minimum", "stiff_vibrations_per_cm": [3487, 3849], "bonded_neighbours_Å": {"Hf97": "O108 1.96, O91 2.05, O85 2.07, O113 2.13, O102 2.15, O84 2.20", "O108": "Hf97 1.96, Hf95 2.01"}, "bader_charges_e": {"Hf97": 2.69, "O108": -1.28}, "gap_eV": {"r²SCAN+rVV10": 4.83, "HSE06-D3(BJ)": 5.98}, "band_edges_from_the_vacuum_eV": {"r²SCAN+rVV10": {"highest_filled": -7.09, "lowest_empty": -2.26}, "HSE06-D3(BJ)": {"highest_filled": -7.83, "lowest_empty": -1.85}}, "dipole_e_Å": -0.01}, {"state": "the arriving gas", "is": "a molecule of HBr", "lengths_Å": {"Br121–H122": 1.42}, "stiff_vibrations_per_cm": [2637], "bonded_neighbours_Å": {"Br121": "H122 1.42", "H122": "Br121 1.42"}, "bader_charges_e": {"Br121": -0.13, "H122": 0.13}, "homo_lumo_gap_eV": {"r²SCAN+rVV10": 6.8, "HSE06-D3(BJ)": 7.31}}, {"state": "the path's start", "is": "no minimum, but the point from which DFT's free relaxation began, as the potential's search placed it", "energy_eV": -0.28, "lengths_Å": {"Br121–H122": 1.42, "Hf97–Br121": 4.27, "O108–H122": 2.68}}, {"state": "the path's end", "is": "a minimum", "energy_eV": -1.66, "lengths_Å": {"Br121–H122": 2.36, "Hf97–Br121": 2.78, "O108–H122": 0.97}, "stiff_vibrations_per_cm": [3593, 3606, 3877], "bonded_neighbours_Å": {"Hf97": "O91 2.04, O85 2.10, O102 2.10, O113 2.13, O108 2.18, O84 2.24, Br121 2.78", "O108": "H122 0.97, Hf95 2.13, Hf97 2.18", "Br121": "Hf97 2.78", "H122": "O108 0.97"}, "bader_charges_e": {"Hf97": 2.71, "O108": -1.31, "Br121": -0.7, "H122": 0.61, "sum over the atoms from the gas": -0.1}, "gap_eV": {"r²SCAN+rVV10": 4.27, "HSE06-D3(BJ)": 5.2}, "dipole_e_Å": -0.2}]}, "structures": {"about": "Positions in Å of the reacting groups and the atoms that hold them, with the vacuum along +z. The minima and saddles are r²SCAN+rVV10's. The slab is periodic in its plane, so two bonded atoms may be printed a cell apart.", "the path's start": "O84 7.81 1.28 14.19; O85 8.27 -1.23 14.46; O91 10.10 1.76 15.28; Hf95 6.78 2.76 15.56; Hf97 8.84 0.22 15.81; O102 10.66 -0.80 16.35; O108 7.48 1.29 16.74; O113 8.01 -1.32 17.02; Br121 9.48 1.11 19.94; H122 8.22 0.94 19.30", "the path's end": "O84 7.78 1.29 14.28; O85 8.31 -1.21 14.50; O91 10.08 1.77 15.24; Hf95 6.70 2.83 15.46; Hf97 8.91 0.23 15.90; O102 10.72 -0.81 16.16; O108 7.17 1.22 16.77; O113 8.01 -1.38 16.96; Br121 9.65 1.11 18.44; H122 7.43 1.39 17.69"}, "run_times": ["search for the step's paths with the learned potential PET-MAD and D3(BJ) (122 atoms): 1,024 s on 16 vCPUs (AMD EPYC).", "starts for a second search with the learned potential PET-MAD and D3(BJ) (122 atoms): 331 s on 8 vCPUs (AMD EPYC).", "searches for saddles and their ends with a learned potential, and not DFT (122 atoms): 6 s on one shared H100.", "r²SCAN+rVV10 relaxation, with the learned potential PET-MAD choosing the steps, 4 runs (120 to 122 atoms): 74 to 189 s each on 16 vCPUs (Intel Xeon).", "r²SCAN+rVV10 single point, with a search for lower electronic states, 6 runs (120 to 122 atoms): 77 to 166 s each on 16 vCPUs (AMD EPYC, Intel Xeon).", "r²SCAN+rVV10 relaxation of a molecule in the DFT code, with the learned potential PET-MAD choosing the steps (2 atoms): 13 s on 8 vCPUs (AMD EPYC).", "r²SCAN+rVV10 single point of a molecule in the DFT code, with a search for lower electronic states (2 atoms): 16 s on 8 vCPUs (AMD EPYC).", "r²SCAN+rVV10 search for saddles and their ends in the DFT code, with the learned potential PET-MAD choosing the steps (122 atoms): 240 s on 16 vCPUs (AMD EPYC).", "search for the lowest product with the learned potential PET-MAD and D3(BJ) (122 atoms): 519 s on 16 vCPUs (AMD EPYC).", "rev-vdW-DF2 single point of a molecule in the DFT code, with a search for lower electronic states (2 atoms): 11 s on 8 vCPUs (AMD EPYC).", "RPBE single point of a molecule in the DFT code, with a search for lower electronic states (2 atoms): 6 s on 8 vCPUs (AMD EPYC).", "HSE06-D3(BJ) single point of a molecule in the DFT code, with a search for lower electronic states (2 atoms): 13 s on 8 vCPUs (AMD EPYC).", "ωB97M-V single point of a molecule in the DFT code, with a search for lower electronic states (2 atoms): 33 s on 8 vCPUs (AMD EPYC).", "rev-vdW-DF2 single point, with a search for lower electronic states, 2 runs (120 to 122 atoms): 56 to 103 s each on 16 vCPUs (AMD EPYC).", "RPBE single point, with a search for lower electronic states, 2 runs (120 to 122 atoms): 50 to 57 s each on 16 vCPUs (AMD EPYC).", "HSE06-D3(BJ) single point, with a search for lower electronic states, 2 runs (120 to 122 atoms): 16 to 24 s each on one H200.", "ωB97M-V single point, with a search for lower electronic states, 2 runs (120 to 122 atoms): 44 to 46 s each on one H200.", "r²SCAN+rVV10 force constants by finite differences in the DFT code, 2 runs (120 to 122 atoms): 595 to 820 s each on 16 vCPUs (AMD EPYC).", "r²SCAN+rVV10 force constants by finite differences in the DFT code (2 atoms): 20 s on 8 vCPUs (AMD EPYC)."]}